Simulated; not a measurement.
{"formula": "Sr5Ga6O14", "space_group": "P2_1/c", "property": "vacancy", "of": {"defect": "Ga vacancy", "charge": 0}, "method": {"name": "r²SCAN supercell, relaxed in a fixed cell", "program": "dft", "known_error": "In 25 pure metals the vacancy's energy was 0.3 eV from the measured one on average and up to 1.1 eV off, and five vacancies other than O's in compounds with a gap were 0.2 to 1.1 eV too low; no alloy or metallic compound was checked, and of magnetic compounds only two oxides, whose O vacancies were 0.3 and 0.9 eV too high."}, "notes": ["Only the neutral defect was calculated, though in a crystal with a gap a charged one may cost less.", "An element's sites are numbered in the order in which the structure lists them.", "The remaining notes are on the crystal's structure and ground state.", "The measured crystal that matches it was made under high pressure, and may be only metastable at normal pressure.", "The gap in r²SCAN is typically 20 to 30% too narrow, by our tests."], "structure": {"cell": {"a": 8.156, "b": 8.191, "c": 10.894, "beta": 92.33}, "sites": [["Sr", "2a", 0, 0, 0], ["Sr", "4e", 0.1593, 0.09, 0.469], ["Sr", "4e", 0.4083, 0.7477, 0.0026], ["Ga", "4e", 0.1043, 0.7287, 0.7394], ["Ga", "4e", 0.2688, 0.0862, 0.753], ["Ga", "4e", 0.3867, 0.0598, 0.2122], ["O", "4e", 0.1015, 0.1816, 0.8377], ["O", "4e", 0.1058, 0.7208, 0.9056], ["O", "4e", 0.1633, 0.5774, 0.1618], ["O", "4e", 0.228, 0.5819, 0.6515], ["O", "4e", 0.3369, 0.2381, 0.6387], ["O", "4e", 0.4133, 0.0586, 0.3771], ["O", "4e", 0.4243, 0.0104, 0.8654]], "relaxed_in": "r²SCAN", "starting_structure": "a measured one from the Crystallography Open Database"}, "values": {"formation_energy_with_its_atom_put_in_its_element_eV": null, "element_as": null, "change_of_net_moment_muB": null}, "ground_state": {"method": "r²SCAN", "program": "dft", "energy_above_hull_meV_per_atom": 4, "magnetic_order": "none"}, "notes_on_the_results": {"notes": ["Its energy isn't settled. Of the 59 atoms over 5.1 Å away, it moves 1 by more than the 0.5 Å that is allowed. The largest such move is Sr's 0.63 Å, so the supercell may be too small for it, or the crystal unstable. In a supercell of 100 atoms that repeats every 11.6 Å, the calculation gave 8.25 eV for the vacancy on Ga3, against α-Ga (space group Cmce). The cell's net moment changed by 1.00 μB. A lone vacancy's energy in this crystal may be very different, so nothing here counts as a value. A learned potential (PET-OMat) gave DFT its first guess. 12 further starting structures for DFT had a new bond between two of the vacancy's anions. Those gave no clearly lower form."]}, "run_times": {"this_property": ["The learned potential PET-OMat, relaxations of a supercell with a vacancy (99 atoms, 3 defect positions): 2.8 min on 16 vCPUs (AMD EPYC).", "r²SCAN relaxation in a fixed cell, 37 runs (9 k-points): from 91 s (100 atoms, 8 steps) to 9.6 min (99 atoms, spin-polarised, 21 steps) on 16 vCPUs, summing to 2.4 h.", "r²SCAN single point, 38 runs: from 16 s (50 atoms, 24 k-points) to 2.6 min (99 atoms, 9 k-points, spin-polarised) on 16 vCPUs, summing to 69 min.", "Together these used 58 vCPU-hours.", "Its runs, timed or not, include those on the perfect crystal, but not any shared ones behind its element's energy."]}}